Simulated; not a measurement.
{"material": "I4/mmm TiAl₃(001) on P6/mmm SrPd₅(0001)", "family": "joints between two conductors", "design": {"substrate": "SrPd5", "film": "TiAl3", "fit": 1}, "method": "One abrupt interface between two stoichiometric slabs in vacuum, at 0 K, with the film strained to the substrate. Indices are on the axes of each space group's standard setting. Each crystal was relaxed beforehand in r²SCAN+rVV10 in VASP. The learned potential PET-MAD ranked its faces and endings, and with D3 chose the arrangement, and but for magnetic metals and some other magnets set the film's thinning and inner displacements and each slab's far face, which DFT holds as they are. r²SCAN+rVV10 in our DFT code (PAW, 480 eV, dipole correction) relaxed up to 6 Å on each side of the interface, and the same atoms of each slab alone, for up to three pairs of endings. The values are those of the pair with the highest work of separation less the cost of its two cuts, which is the potential's less what the bare slabs gain in DFT.", "check_against_measurements": {"summary": "The works were compared with published values for 30 pairs. The 6 pairs of solid elements, whose values rest on estimated surface energies, were 0.27 J/m² off (root mean square), but the 24 of a metal on a carbide, nitride or boride, mostly measured as liquid drops and then raised by 28% (the median by which the solid metals' calculated surface energies exceed their liquids' measured surface tensions), were 1.3 J/m² too high on average, and their differences hardly beat predicting none (1.15 against 1.26 J/m²). The work functions of 41 faces, nearly all of elements, were 0.31 eV off, and 0.11 eV too low on average. Works between other compounds, and the distance, are unchecked. About a fifth of the library was added after this comparison: most of its magnets, ordered alloys and semimetals, every crystal of over 24 atoms, and those with Pr, Nd or a noble gas.", "properties": {"work of separation": {"bar": "missed, with an error in a change of 1.18 J/m², against a bar of 0.45 and 1.44 for predicting no change", "least_change_taken_as_resolved": "1.45 J/m²"}, "contact potential": {"bar": "missed, with an error in a change of 0.41 eV, against a bar of 0.30 and 0.82 for predicting no change", "least_change_taken_as_resolved": "0.45 eV"}}}, "warnings": ["Nothing tests how far the two crystals would react in time, or whether this interface could be grown. Other faces, endings or oxygen contents can give very different values."], "caution": "Some of these results are doubtful; see the notes after them.", "substrate": {"formula": "SrPd5", "space_group": "P6/mmm", "lattice_lengths_A": [5.387, 5.387, 4.39], "face": "(0001)", "cells_in_the_ending": 1, "outer_planes_before_relaxing": "Pd₃, SrPd₂ at 2.2 Å", "on_the_relaxed_bare_face": "each element's outermost atom lies at a depth of 0.0 Å for Pd and 2.0 Å for Sr", "bare_work_function_eV": 5.09}, "film": {"formula": "TiAl3", "space_group": "I4/mmm", "lattice_lengths_A": [3.816, 3.816, 8.548], "face": "(001)", "cells_in_the_ending": 1, "outer_planes_before_relaxing": "Al₂, TiAl at 2.1 Å", "on_the_relaxed_bare_face": "each element's outermost atom lies at a depth of 0.0 Å for Al and 2.0 Å for Ti", "note": "The lattice lengths are the unstrained crystal's, and the bare levels the strained film's.", "bare_work_function_eV": 4.3}, "fit": "5 cells of TiAl₃(001) on 3 of SrPd₅(0001), with [110] along [11-20], in 75.4 Å² and 114 atoms; the film is strained by +3.8% and −0.2% in the plane and −0.7% along its normal", "values": {"work_of_separation_J_per_m2": 5.0, "shortest_distance_across_A": 2.46, "contact_potential_eV": -0.78}, "standard_errors": {}, "definitions": {"work_of_separation_J_per_m2": "The energy to part the interface into two relaxed slabs, with the film still strained.", "shortest_distance_across_A": "The shortest distance between an atom of the substrate and one of the film.", "contact_potential_eV": "The film's work function less the substrate's, on the bare faces that join."}, "search": ["the learned potential PET-MAD, with D3's dispersion, relaxed 32 placings of 4 pairs of endings, and has a work of separation of 5.33 J/m² for this one", "SrPd₅ ends, before relaxing and in one cell of its face, in Pd₃, SrPd₂ at 2.2 Å", "TiAl₃ ends, before relaxing and in one cell of its face, in Al₂, TiAl at 2.1 Å"], "other_endings": ["in the same DFT with TiAl₃ ending in TiAl, Al₂ at 2.1 Å, which ranks 0.24 J/m² behind: contact potential −0.79 eV and work of separation 4.74 J/m², with a bare work function of 4.30 eV for TiAl₃ and Al–Pd nearest across (its joined cell's furthest atom, of Pd, moved 1.67 Å; less sure, for a rearranged joined cell)", "in the same DFT with SrPd₅ ending in SrPd₂, Pd₃ at 2.2 Å, which ranks 1.18 J/m² behind: contact potential +0.42 eV and work of separation 3.81 J/m², with a bare work function of 3.88 eV for SrPd₅ and Al–Pd nearest across (its joined cell's furthest atom, of Sr, moved 0.79 Å)"], "bonding": "shortest distance across 2.46 Å (Al–Pd, the film's atom first); contacts within 1.17 times their covalent radii and 0.7 Å of both atoms' shortest: Al–Pd 47.7 per nm² at 2.46–2.64 Å", "structure": {"cell_A": [[5.387, 0.0, 0.0], [-2.694, 13.997, 0.0], [0.0, 0.0, 38.4]], "symbols": "Sr Pd Pd Pd Pd Pd Sr Pd Pd Pd Pd Pd Sr Pd Pd Pd Pd Pd Sr Pd Pd Pd Pd Pd Sr Pd Pd Pd Pd Pd Sr Pd Pd Pd Pd Pd Sr Pd Pd Pd Pd Pd Sr Pd Pd Pd Pd Pd Sr Pd Pd Pd Pd Pd Ti Al Al Al Ti Al Al Al Ti Al Al Al Ti Al Al Al Ti Al Al Al Ti Al Al Al Ti Al Al Al Ti Al Al Al Ti Al Al Al Ti Al Al Al Ti Al Al Al Ti Al Al Al Ti Al Al Al Ti Al Al Al Ti Al Al Al", "substrate_atoms": 54, "positions_from_the_learned_potential_A": [[5.39, 0.0, 7.93], [0.0, 3.12, 7.63], [2.69, 1.56, 7.63], [4.04, 2.33, 9.84], [0.0, 4.67, 9.84], [1.35, 2.33, 9.84], [5.39, 0.0, 12.09], [0.0, 3.11, 12.01], [2.69, 1.56, 12.01], [4.06, 2.32, 14.22], [-0.01, 4.69, 14.19], [1.35, 2.32, 14.27], [-2.51, 14.0, 16.19], [-0.14, 3.34, 16.44], [2.83, 1.52, 16.5], [3.96, 2.75, 18.7], [1.25, 5.58, 18.66], [1.29, 2.66, 18.54], [2.69, 4.67, 7.93], [2.69, 7.78, 7.63], [0.0, 6.23, 7.63], [1.35, 7.0, 9.84], [2.69, 9.33, 9.84], [4.04, 7.0, 9.84], [2.69, 4.67, 12.09], [2.69, 7.78, 12.01], [0.0, 6.22, 12.01], [1.34, 7.01, 14.19], [2.69, 9.31, 14.19], [4.03, 6.99, 14.19], [2.61, 4.6, 15.93], [2.7, 7.59, 16.45], [0.0, 6.41, 16.45], [1.25, 8.42, 18.53], [-1.44, 8.42, 18.66], [3.95, 5.59, 18.53], [-0.0, 9.33, 7.93], [0.0, 12.45, 7.63], [2.69, 10.89, 7.63], [-1.35, 11.67, 9.84], [2.69, 0.0, 9.84], [1.35, 11.66, 9.84], [-0.0, 9.33, 12.09], [0.0, 12.44, 12.01], [2.69, 10.89, 12.01], [-1.35, 11.68, 14.27], [2.73, 0.0, 14.24], [1.36, 11.68, 14.22], [-0.08, 9.41, 15.93], [0.14, 12.48, 16.5], [2.55, 10.65, 16.44], [-1.41, 11.34, 18.55], [3.74, 0.01, 18.59], [1.26, 11.26, 18.7], [-1.46, 8.4, 30.67], [1.23, 8.4, 30.77], [-0.12, 7.0, 28.64], [-0.11, 9.8, 28.64], [1.24, 8.4, 26.44], [-1.46, 8.4, 26.51], [-0.11, 9.8, 24.37], [-0.11, 7.0, 24.36], [-1.45, 8.41, 22.22], [1.24, 8.4, 22.31], [-0.1, 7.01, 20.2], [-0.1, 9.84, 20.21], [1.23, 0.0, 30.67], [3.92, 0.0, 30.77], [-0.12, 12.6, 28.64], [2.58, 1.4, 28.64], [3.93, 0.0, 26.44], [1.23, 0.0, 26.51], [2.59, 1.41, 24.38], [-0.11, 12.6, 24.38], [1.23, 0.0, 22.25], [3.93, 0.0, 22.34], [-0.15, 12.64, 20.27], [2.54, 1.37, 20.28], [1.23, 11.2, 30.67], [-1.46, 11.2, 30.77], [2.58, 9.8, 28.64], [2.58, 12.6, 28.64], [-1.46, 11.2, 26.44], [1.23, 11.2, 26.51], [2.58, 12.6, 24.38], [2.58, 9.8, 24.37], [1.24, 11.2, 22.26], [-1.46, 11.2, 22.33], [2.61, 9.84, 20.2], [2.6, 12.68, 20.19], [1.23, 5.6, 30.67], [3.92, 5.6, 30.77], [2.58, 4.2, 28.64], [2.58, 7.0, 28.64], [3.93, 5.6, 26.44], [1.23, 5.6, 26.51], [2.59, 7.0, 24.36], [2.59, 4.21, 24.37], [1.24, 5.6, 22.22], [3.93, 5.6, 22.31], [2.6, 4.17, 20.21], [2.6, 6.99, 20.2], [3.92, 2.8, 30.67], [1.23, 2.8, 30.77], [-0.12, 1.4, 28.64], [-0.11, 4.2, 28.64], [1.24, 2.8, 26.44], [3.93, 2.8, 26.51], [-0.11, 4.21, 24.37], [-0.11, 1.41, 24.38], [3.93, 2.81, 22.26], [1.23, 2.8, 22.33], [-0.09, 1.33, 20.19], [-0.09, 4.17, 20.21]], "relaxed_positions_A": [[5.39, 0.0, 7.93], [0.0, 3.12, 7.63], [2.69, 1.56, 7.63], [4.04, 2.33, 9.84], [0.0, 4.67, 9.84], [1.35, 2.33, 9.84], [5.39, 0.0, 12.09], [0.0, 3.11, 12.01], [2.69, 1.56, 12.01], [4.06, 2.31, 14.21], [-0.0, 4.68, 14.2], [1.35, 2.31, 14.26], [-2.49, 14.0, 16.23], [-0.15, 3.3, 16.45], [2.86, 1.52, 16.51], [3.96, 2.74, 18.74], [1.24, 5.58, 18.69], [1.28, 2.65, 18.58], [2.69, 4.67, 7.93], [2.69, 7.78, 7.63], [0.0, 6.23, 7.63], [1.35, 7.0, 9.84], [2.69, 9.33, 9.84], [4.04, 7.0, 9.84], [2.69, 4.67, 12.09], [2.69, 7.78, 12.01], [0.0, 6.22, 12.01], [1.35, 7.0, 14.19], [2.69, 9.32, 14.2], [4.04, 7.0, 14.19], [2.62, 4.6, 15.94], [2.7, 7.57, 16.45], [0.0, 6.43, 16.46], [1.26, 8.41, 18.55], [-1.46, 8.43, 18.68], [3.95, 5.59, 18.55], [-0.0, 9.33, 7.93], [0.0, 12.45, 7.63], [2.69, 10.89, 7.63], [-1.35, 11.67, 9.84], [2.69, 0.0, 9.84], [1.35, 11.66, 9.84], [-0.0, 9.33, 12.09], [0.0, 12.44, 12.01], [2.69, 10.89, 12.01], [-1.35, 11.69, 14.26], [2.73, 0.0, 14.25], [1.37, 11.69, 14.21], [-0.08, 9.4, 15.94], [0.17, 12.48, 16.51], [2.55, 10.7, 16.45], [-1.41, 11.35, 18.58], [3.74, 0.0, 18.62], [1.26, 11.26, 18.74], [-1.46, 8.4, 30.73], [1.23, 8.4, 30.84], [-0.12, 7.0, 28.7], [-0.11, 9.8, 28.7], [1.24, 8.4, 26.51], [-1.46, 8.4, 26.57], [-0.11, 9.8, 24.4], [-0.11, 7.0, 24.4], [-1.46, 8.41, 22.25], [1.24, 8.4, 22.31], [-0.1, 7.02, 20.23], [-0.1, 9.83, 20.24], [1.23, -0.0, 30.73], [3.92, 0.0, 30.84], [-0.12, 12.6, 28.7], [2.58, 1.4, 28.7], [3.93, 0.0, 26.51], [1.23, 0.0, 26.57], [2.58, 1.41, 24.42], [-0.11, 12.59, 24.41], [1.23, 0.0, 22.29], [3.93, 0.0, 22.35], [-0.15, 12.63, 20.31], [2.54, 1.37, 20.31], [1.23, 11.2, 30.73], [-1.47, 11.2, 30.84], [2.58, 9.8, 28.7], [2.58, 12.6, 28.7], [-1.46, 11.2, 26.51], [1.23, 11.2, 26.57], [2.58, 12.59, 24.41], [2.58, 9.8, 24.4], [1.24, 11.2, 22.28], [-1.46, 11.2, 22.34], [2.6, 9.83, 20.24], [2.6, 12.67, 20.25], [1.23, 5.6, 30.73], [3.92, 5.6, 30.84], [2.58, 4.2, 28.7], [2.58, 7.0, 28.7], [3.93, 5.6, 26.51], [1.23, 5.6, 26.57], [2.58, 7.0, 24.4], [2.58, 4.21, 24.4], [1.24, 5.6, 22.25], [3.93, 5.6, 22.31], [2.6, 4.17, 20.24], [2.6, 6.98, 20.23], [3.92, 2.8, 30.73], [1.23, 2.8, 30.84], [-0.12, 1.4, 28.7], [-0.11, 4.2, 28.7], [1.24, 2.8, 26.51], [3.93, 2.8, 26.57], [-0.11, 4.21, 24.4], [-0.11, 1.41, 24.41], [3.93, 2.8, 22.28], [1.24, 2.8, 22.34], [-0.1, 1.33, 20.25], [-0.09, 4.17, 20.24]], "largest_force_eV_per_A": 0.019}, "notes_on_the_results": {"warnings": ["The joined cell has rearranged, moving an atom of Pd in SrPd₅ by 1.5 Å, and another search could end elsewhere."]}, "run_times": ["structure search with the learned potential PET-MAD and D3 (114 atoms): 268 s on 16 vCPUs (AMD EPYC).", "r²SCAN+rVV10 relaxation of a slab in our DFT code, 7 runs (54 to 114 atoms): 84 to 875 s each on 16 vCPUs (Intel Xeon).", "r²SCAN+rVV10 single point of a slab in our DFT code, 7 runs (54 to 114 atoms): 25 to 288 s each on 16 vCPUs (Intel Xeon)."]}